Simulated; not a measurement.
{"formula": "In2Ta3Se6", "space_group": "P-6m2", "property": "orbital make-up of the electronic states", "method": {"name": "r²SCAN+rVV10, with Löwdin's projections of the states", "program": "our DFT code", "known_error": "In our tests on 61 crystals, our DFT code and VASP agreed within 0.05 eV on a centre and 1 point on a share nine times in ten, but another choice of orbitals often changes a share by 10 to 60% of itself, and typically moves a centre by 0.1 eV, or by 0.3 for an early metal's d and 0.7 for a metal's p."}, "notes": ["Our DFT code projects the states on free atoms' orbitals, made orthogonal by Löwdin's method, and our own script averages over energy, so counts and shares are approximate.", "A shell's centre is the mean energy of the middle 80% of its filled states, over all its element's atoms, and its marks are the means around their 10% and 90% points. Its count includes its share of the bonds, so a formally empty shell has one too.", "Energies are from the Fermi level, and states are counted down to −17 eV. A shell may have gaps between its marks, so its centre is a mean and needn't be a level. Weight in a distant band can pull a mark far out, and the centre too.", "Densities of states are of both spins, and are converged to about 5%, except beside narrow peaks and in dips. Those at the Fermi level are averaged over about 0.1 eV, so beside a steep edge they take in its tail.", "The rest of the states lies in shells that aren't named, such as most elements' outer s, or in no orbital, as between the atoms. Most metals' empty p shells aren't projected on, so their neighbours' counts and shares take in part of that weight.", "These states are calculated without spin–orbit coupling, which would split In 5p, Se 4p and Ta 5d."], "caution": "The crystal's structure or ground state is in some doubt; see the notes after the results.", "structure": {"cell": {"a": 3.461, "c": 23.899}, "sites": [["In", "2g", 0, 0, 0.1802], ["Ta", "1a", 0, 0, 0], ["Ta", "2g", 0, 0, 0.3553], ["Se", "2h", "1/3", "2/3", 0.0695], ["Se", "2h", "1/3", "2/3", 0.2853], ["Se", "2h", "1/3", "2/3", 0.4239]], "relaxed_in": "r²SCAN+rVV10", "starting_structure": "a calculated one from the Alexandria database"}, "values": {"filled_shells": {"In 5s": {"electrons_per_atom": 1.6, "centre_eV": -4.18, "lower_mark_eV": -7.5, "upper_mark_eV": -1.7}, "In 5p": {"electrons_per_atom": 1.3, "centre_eV": null, "lower_mark_eV": null, "upper_mark_eV": -0.7}, "Ta 5d": {"electrons_per_atom": 4.0, "centre_eV": -2.84, "lower_mark_eV": null, "upper_mark_eV": -0.3}, "Se 4p": {"electrons_per_atom": 4.4, "centre_eV": -3.6, "lower_mark_eV": -6.0, "upper_mark_eV": -1.7}}, "states_at_the_fermi_level_per_eV_per_atom": 0.29, "mean_states_per_eV_per_atom_in_ranges_from_the_fermi_level": {"−1.5 to 0 eV": 0.36, "−0.3 to 0 eV": 0.53, "0 to 0.3 eV": 0.28, "0 to 1.5 eV": 0.21}, "shares_at_the_fermi_level_percent": {"Ta 5d": 70, "Se 4p": 17, "In 5p": 6, "In 5s": 1, "the rest": 5}, "states_at_the_fermi_level_per_eV_per_atom_of_its_element": {"In 5s": 0.024, "In 5p": 0.093, "Ta 5d": 0.75, "Se 4p": 0.093}}, "ground_state": {"method": "r²SCAN+rVV10", "program": "our DFT code", "energy_above_hull_meV_per_atom": 17, "magnetic_order": "none"}, "notes_on_the_results": {"notes": ["Part of In 5p lies far down, among the s bands, which pull its lower mark down to −12.8 eV, and can pull its centre too, which comes out at −4.96 eV, so neither is given as a value.", "Part of Ta 5d lies far down, among the s bands, which pull its lower mark down to −8.6 eV, so that isn't given as a value.", "Within 1.5 eV of the Fermi level the density of states, per eV and atom and averaged over about 0.1 eV, is highest (0.73) at −0.30 eV. It stays above half of that from −0.68 to −0.08 eV. Within 1.5 eV of the Fermi level it is lowest (0.088) at +1.15 eV.", "The remaining notes are on the crystal's structure and ground state.", "Another structure of this formula, one built by analogy with a form of In₂Ta₃S₆, in space group R32, lies 14 meV per atom below the crystal."]}, "run_times": {"this_property": ["Our DFT code, r²SCAN+rVV10 single point with density of states (11 atoms, 432 k-points, 1,452-point k-mesh for the density of states): 42 s on 16 vCPUs (Intel Xeon)."]}}